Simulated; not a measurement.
{"material": "amorphous La₄₄Ta₂₅Si₂₁Hf₁₀ oxide", "family": "amorphous high-κ oxides", "design": {"base": "La", "second": "Si", "second_percent": 21, "third": "Ta", "third_percent": 25, "fourth": "Hf", "fourth_percent": 10, "nitrogen": 0}, "nominal_atomic_percent": {"Hf": 3.44, "La": 15.15, "O": 65.58, "Si": 7.23, "Ta": 8.61}, "method": "One cell of this glass, which learned potentials quenched from the melt and DFT then relaxed. One cell's values scatter about the glass's. Springs kept the hot anions from pairing. So fast a quench leaves more disorder than a real glass has, and the composition may really crystallise or unmix. VASP then calculated the cells in r²SCAN+rVV10 at one k-point, without spin. A cell counts as relaxed if no force is over 0.15 eV/Å. A learned potential proposes how the ions follow a strain or a field, and directions in which it slides are pinned. That can leave one cell's modulus a fifth too high. The moduli are Voigt's averages, an upper bound. Neighbours are counted within 1.32 times the cation's usual distance to its three nearest anions, and their means are over the cations. The mean bond length averages each kind of bond's median. The formation energy is from the elements' crystals and molecules, whose runs had their own cutoff and k-meshes, with no correction. The electrons' responses are plain r²SCAN's. The spectrum is of independent electrons on a finer mesh, with the empty bands raised by HSE06's shift. Tauc's line is fitted where α is 30,000 to 200,000 per cm, and no gap is given where it ends well below the cells' lowest transitions. The index is at 633 nm, from ε∞ in a finite field, with that spectrum's dispersion.", "check_against_measurements": {"summary": "Against measurements on dense films and bulk glasses of oxides and oxynitrides, this method's mean error, and its root-mean-square error in a change, were: density 1% low and 5% (45 cases); Young's modulus 18% low and 21% (29 cases); index 1% high and 3% (34 cases); dielectric constant κ 3% low and 37% (76 cases); Tauc gap 13% low and 23% (31 cases, and 1 with no value). Over amorphous materials of all sorts, they were 1% high and 2% for 50 bond lengths, and 1% high and 13% for 53 coordination numbers. No formation energy or thermal conductivity was compared.", "properties": {"density": {"bar": "met", "least_change_taken_as_resolved": "12%"}, "Young's modulus": {"bar": "missed, with an error in a change of 21% (23% among films), against a bar of 11% and 64% for predicting no change", "least_change_taken_as_resolved": "26%"}, "refractive index": {"bar": "missed, with an error in a change of 4.1% among films, against a bar of 3.5% and 19% for predicting no change", "least_change_taken_as_resolved": "7%"}, "dielectric constant κ": {"bar": "missed, with an error in a change of 37% (45% among films), against a bar of 15% and 90% for predicting no change", "least_change_taken_as_resolved": "57%"}, "Tauc gap": {"bar": "missed, with an error in a change of 23%, against a bar of 9% and 39% for predicting no change", "least_change_taken_as_resolved": "26%"}, "mean bond length": {"bar": "missed, with an error in a change of 2.7% among films, against a bar of 2% and 22% for predicting no change", "least_change_taken_as_resolved": "4%"}, "mean coordination number": {"bar": "missed, with an error in a change of 13% (15% among films), against a bar of 10% and 69% for predicting no change", "least_change_taken_as_resolved": "17%"}}}, "known_limit": "In the comparison with measurements, five of nine films with much La or Zr had a calculated κ of 1.6 to 1.8 times the measured one, though two of LaLuO₃ had a third too little. So a rise in κ that comes from adding either may not be real.", "atoms_in_the_cell": {"Hf": 4, "La": 16, "O": 66, "Si": 7, "Ta": 8}, "density_g_per_cm3": 6.529, "youngs_modulus_gpa": 89.281, "mean_coordination": 6.314, "mean_bond_length_angstrom": 2.244, "formation_energy_ev_per_atom": -3.498, "static_dielectric_constant": 20.82, "refractive_index": 1.978, "tauc_gap_ev": 5.352, "bulk_modulus_gpa": 89.643, "shear_modulus_gpa": 33.463, "electronic_dielectric_constant": 3.802, "hse06_gap_between_levels_at_gamma_ev": 5.319, "failures": [], "structure_from_the_learned_potential": {"cubic_cell_side_angstrom": 11.329, "positions_angstrom": {"Hf": [[6.198, 5.746, 8.371], [3.484, 6.688, 2.255], [8.959, 9.345, 1.567], [5.687, 9.612, 1.196]], "La": [[7.004, 5.959, 0.911], [3.312, 2.71, 7.211], [9.03, 1.055, 7.523], [0.131, 0.985, 2.949], [8.603, 5.886, 5.493], [6.113, 8.979, 6.364], [3.228, 9.915, 3.752], [0.432, 2.287, 10.42], [1.382, 5.91, 4.848], [2.493, 10.813, 9.364], [1.016, 8.829, 1.008], [4.447, 3.282, 2.667], [8.328, 1.916, 0.547], [8.65, 8.351, 8.696], [10.605, 9.159, 4.918], [2.065, 5.676, 9.202]], "O": [[2.257, 4.842, 2.527], [9.255, 9.754, 10.927], [8.599, 8.155, 6.355], [5.13, 2.549, 0.461], [9.212, 3.954, 10.99], [4.653, 9.898, 8.453], [4.387, 6.353, 9.319], [3.073, 5.36, 6.574], [8.529, 5.961, 2.698], [9.907, 3.503, 8.371], [10.576, 1.768, 1.068], [7.467, 10.961, 1.586], [5.555, 7.995, 11.149], [10.873, 6.057, 9.42], [10.146, 10.129, 8.5], [1.821, 10.201, 7.098], [1.887, 7.858, 3.146], [4.325, 11.23, 1.489], [10.964, 2.261, 6.436], [1.24, 1.088, 8.197], [4.16, 3.455, 5.022], [6.365, 4.466, 9.995], [1.176, 7.898, 6.041], [2.056, 1.631, 5.539], [7.342, 10.551, 8.115], [4.205, 8.509, 2.047], [4.87, 5.423, 1.59], [10.353, 11.226, 6.01], [6.05, 6.521, 6.288], [3.113, 8.936, 10.676], [6.288, 7.874, 8.487], [1.856, 10.801, 1.89], [5.254, 0.97, 6.841], [7.231, 3.36, 2.13], [1.226, 4.242, 11.288], [2.711, 8.01, 8.249], [11.134, 5.337, 1.977], [8.204, 5.591, 7.905], [8.575, 1.298, 3.381], [10.639, 10.166, 2.386], [9.733, 0.897, 9.926], [8.239, 6.53, 10.284], [10.936, 5.0, 6.298], [1.152, 3.79, 8.101], [7.203, 11.143, 5.565], [3.721, 8.842, 5.863], [2.39, 1.079, 11.162], [10.161, 7.676, 1.522], [5.967, 10.587, 10.677], [3.57, 3.754, 9.52], [3.987, 6.175, 4.164], [4.327, 1.267, 9.178], [6.023, 1.503, 4.116], [7.524, 2.325, 5.989], [5.734, 10.075, 3.48], [5.355, 4.248, 7.356], [1.965, 6.559, 0.69], [2.625, 1.824, 2.362], [10.507, 6.834, 4.081], [0.419, 10.515, 10.6], [1.1, 10.71, 4.641], [6.821, 1.735, 9.511], [6.553, 4.504, 4.569], [8.504, 9.633, 3.706], [7.26, 8.325, 1.604], [9.297, 3.876, 4.303]], "Si": [[11.1, 3.689, 7.226], [2.386, 8.673, 6.803], [10.048, 6.408, 2.559], [10.262, 10.678, 10.01], [6.341, 1.239, 5.723], [2.893, 0.626, 1.296], [1.261, 5.16, 1.261]], "Ta": [[5.172, 2.943, 10.046], [7.732, 3.083, 3.946], [4.53, 8.218, 9.615], [5.907, 0.06, 9.036], [9.314, 5.109, 9.53], [4.757, 5.16, 5.617], [7.349, 11.077, 3.565], [0.855, 0.508, 6.362]]}}, "structure_relaxed_by_dft": {"cubic_cell_side_angstrom": 11.275, "positions_angstrom": {"Hf": [[6.181, 5.681, 8.3], [3.406, 6.674, 2.212], [8.739, 9.309, 1.602], [5.442, 9.478, 0.925]], "La": [[6.911, 5.916, 0.901], [3.34, 2.699, 7.167], [9.032, 1.094, 7.465], [0.026, 0.995, 3.008], [8.565, 5.802, 5.455], [6.176, 8.992, 6.2], [3.161, 9.852, 3.846], [0.403, 2.263, 10.387], [1.411, 5.963, 4.868], [2.523, 10.766, 9.374], [0.835, 8.84, 1.137], [4.335, 3.315, 2.659], [8.271, 1.837, 0.525], [8.683, 8.25, 8.649], [10.43, 9.117, 4.932], [2.074, 5.622, 9.156]], "O": [[2.125, 4.866, 2.512], [9.199, 9.718, 10.927], [8.581, 8.1, 6.291], [5.1, 2.5, 0.495], [9.294, 3.754, 10.829], [4.684, 9.884, 8.256], [4.376, 6.339, 9.105], [3.104, 5.396, 6.557], [8.389, 5.983, 2.76], [9.916, 3.431, 8.232], [10.529, 1.689, 1.074], [7.181, 10.873, 1.596], [5.586, 7.738, 10.99], [10.88, 5.989, 9.318], [10.176, 9.983, 8.488], [1.875, 10.163, 7.114], [1.836, 7.829, 3.185], [4.303, 11.167, 1.59], [11.059, 2.259, 6.246], [1.17, 1.071, 8.213], [4.119, 3.436, 5.004], [6.351, 4.445, 9.951], [1.097, 7.829, 6.234], [2.255, 1.416, 5.557], [7.399, 10.506, 8.012], [4.208, 8.457, 2.149], [4.736, 5.386, 1.501], [10.311, 11.18, 6.021], [6.076, 6.48, 6.234], [3.596, 9.199, 10.788], [6.337, 7.845, 8.426], [1.803, 10.749, 1.956], [5.392, 1.032, 6.862], [7.227, 3.429, 1.993], [1.221, 4.249, 11.203], [2.673, 8.121, 8.453], [10.944, 5.331, 1.845], [8.202, 5.544, 7.88], [8.466, 1.295, 3.235], [10.464, 10.125, 2.429], [9.691, 0.855, 9.861], [8.316, 6.436, 10.297], [10.879, 4.982, 6.205], [1.212, 3.784, 7.965], [7.381, 11.263, 5.553], [3.672, 8.624, 5.923], [2.39, 1.071, 11.163], [9.978, 7.676, 1.548], [6.021, 10.453, 10.467], [3.57, 3.754, 9.488], [3.95, 6.084, 4.082], [4.308, 1.262, 9.123], [6.018, 1.572, 4.117], [7.588, 2.485, 5.935], [5.568, 10.081, 4.028], [5.377, 4.183, 7.282], [1.87, 6.606, 0.665], [2.564, 1.831, 2.412], [10.455, 6.796, 4.053], [0.442, 10.437, 10.599], [1.024, 10.591, 4.655], [6.811, 1.738, 9.471], [6.495, 4.491, 4.465], [8.3, 9.598, 3.696], [7.047, 8.295, 1.576], [9.311, 3.85, 4.159]], "Si": [[11.107, 3.659, 7.098], [2.363, 8.605, 6.897], [9.918, 6.382, 2.556], [10.231, 10.588, 9.981], [6.443, 1.356, 5.713], [2.855, 0.615, 1.365], [1.165, 5.185, 1.218]], "Ta": [[5.154, 2.906, 10.023], [7.717, 3.102, 3.799], [4.622, 8.202, 9.432], [5.933, 0.077, 8.856], [9.324, 5.028, 9.469], [4.763, 5.153, 5.556], [7.126, 11.052, 3.542], [0.899, 0.461, 6.363]]}}, "run_times": ["melt and quench on the learned potential PET-MAD-S 1.6 (with VASP's single points, to correct its pressure), 6 runs (99 to 104 atoms): 5,934 to 18,921 s each on 4 vCPUs (AMD EPYC).", "r²SCAN+rVV10 relaxation in VASP, 6 runs (99 to 104 atoms): 708 to 1,918 s each on 16 vCPUs (AMD EPYC, Intel Xeon).", "r²SCAN response to a field in VASP, 4 runs (99 to 102 atoms): 2,099 to 3,926 s each on 16 vCPUs (AMD EPYC).", "r²SCAN+rVV10 force constants in VASP, 4 runs (99 to 102 atoms): 830 to 1,590 s each on 16 vCPUs (AMD EPYC, Intel Xeon).", "r²SCAN+rVV10 elastic constants in VASP, 6 runs (99 to 104 atoms): 1,556 to 3,344 s each on 16 vCPUs (AMD EPYC, Intel Xeon).", "HSE06 levels in VASP, 4 runs (99 to 102 atoms): 314 to 692 s each on 16 vCPUs (AMD EPYC, Intel Xeon).", "r²SCAN optical spectrum in VASP, 4 runs (99 to 102 atoms): 845 to 1,421 s each on 16 vCPUs (AMD EPYC, Intel Xeon).", "r²SCAN response to a field in VASP (again, by damped steps, as the Born charges had missed their sum rule) (102 atoms): 3,225 s on 16 vCPUs (AMD EPYC)."]}